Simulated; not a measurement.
{"formula": "Sr2SnS4", "space_group": "Ama2", "property": "point defect", "of": {"defect": "Sn on Sr's site", "site": ["Sr", "4b", 0.25, 0.1912, 0.4607]}, "method": {"name": "DD-RSH-CAM supercell at one k-point, with the atoms held where r²SCAN+rVV10 left them after a search in PBEsol, and corrected for its size", "program": "VASP 6.6.1, with our DFT code for the band gap and the permittivities, and pydefect 0.10.1 for the correction"}, "notes": ["Charges from +2 to 0 were calculated, in a supercell of 56 atoms whose images lie 12.3 Å apart. There, at one mean-value k-point, away from Γ, VASP relaxed 13 defect structures with PBEsol, and then, with r²SCAN+rVV10, the best at each charge that the defect held. A relaxation stops, often at its first step in the second functional, once it is predicted to gain under 4 meV more in the first or 8 meV in the second, and that gain is counted. One that runs out of steps may have up to 50 meV left. The size correction (after Kumagai and Oba) uses a static permittivity of 10.5 to 11.2 by axis. Of two sites it is on the one that is lowest at a charge of +2, by 0.12 eV in PBEsol. Its other charges were started only there, and on another site its levels may differ.", "Only the nearest neighbours are listed, so longer bonds may be left out.", "The remaining notes are on the crystal's structure and ground state.", "The gap in r²SCAN+rVV10 is typically 20 to 30% too narrow, by our tests."], "caution": "Some of these results are doubtful; see the notes after them.", "structure": {"cell": {"a": 9.981, "b": 10.312, "c": 7.269}, "sites": [["Sr", "4a", 0, 0, 0], ["Sr", "4b", 0.25, 0.1912, 0.4607], ["Sn", "4b", 0.25, 0.2773, 0.9725], ["S", "4b", 0.25, 0.0701, 0.8145], ["S", "4b", 0.25, 0.4396, 0.7378], ["S", "8c", 0.0546, 0.2742, 0.1646]], "relaxed_in": "r²SCAN+rVV10", "starting_structure": "a measured one from the Crystallography Open Database"}, "values": {"host_band_gap_eV": 4.31, "stable_charges": [2, 0], "further_charges_may_be_stable": true, "transition_levels": [{"charges": "+2/0", "above_valence_band_eV": 1.35, "below_conduction_band_eV": 2.97}]}, "ground_state": {"method": "r²SCAN+rVV10", "program": "our DFT code", "energy_above_hull_meV_per_atom": 20, "magnetic_order": "none"}, "notes_on_the_results": {"notes": ["VASP then ran DD-RSH-CAM on three of the defect's structures and on the perfect cell, with the atoms held. Those are the states that were stable in r²SCAN or might become so, and the hybrid hasn't tested any other charge. The valence-band top is the perfect cell's highest level, moved by r²SCAN's step from its k-point to the true top, and the gap of 4.3 eV is DD-RSH-CAM's by our DFT code. These values leave out spin–orbit coupling, which narrows the ground state's gap by 0.02 eV. DD-RSH-CAM's share of exact exchange falls from 100% at short range to 21% at long range, which is the inverse of the crystal's electronic permittivity, and is half way between at 0.4 Å.", "As the Fermi level rises through the gap, the defect's charge goes from +2 to 0. (+2/0) lies 1.35 eV above the valence-band top and 2.97 eV below the conduction-band bottom. It takes more than one electron at once, but there the charge +1 lies 0.03 eV higher, so near that a negative U isn't shown. No negative state was found to be stable in the gap.", "Counting from the valence-band top, the study from r²SCAN+rVV10's energies, in HSE06's gap of 3.6 eV, has (+2/+1) at 0.86 eV; (+1/0) at 0.90 eV. That puts (+2/+1) 2.75 eV and (+1/0) 2.71 eV below HSE06's conduction-band bottom.", "At a charge of +2, it has 5 S at 2.50 to 2.69 Å, where Sr had 7 S at 2.86 to 3.40 Å (of which 2 S are now 3.82 to 4.13 Å away), and lies 0.7 Å off the site, and one S atom has moved 0.9 Å towards the defect's site. At a charge of 0, it has 6 S at 2.73 to 3.58 Å, where Sr had 7 S at 2.86 to 3.40 Å (of which 1 S is now 3.51 Å away).", "No run was made at a negative charge, since the search stops where PBEsol shows no level of the defect's own for more electrons, so such a state isn't ruled out."], "on_the_method": {"known_error": "This sort of defect wasn't checked systematically, but donors' levels deeper than 0.1 eV were 0.4 eV from measured ones on average, and anion vacancies' 0.2 eV."}}, "run_times": {"this_property": ["Our DFT code, r²SCAN DFPT permittivity and Born charges with their ground state (14 atoms, 32 k-points, further k-points of its own for the field's response): 15 s on 16 vCPUs (AMD EPYC).", "Our DFT code, RPA@r²SCAN dielectric matrix at one q-point with its ground state (14 atoms, 3 k-points, 1,560 empty bands, 150 eV screening cutoff): 67 s on 16 vCPUs (AMD EPYC).", "Our DFT code, DD-RSH-CAM single point (14 atoms, 18 k-points): 62 s on 16 vCPUs (AMD EPYC).", "Our DFT code, DD-RSH-CAM's screened stand-in single point with band energies (14 atoms, 18 k-points, bands at 2 k-points): 53 s on 16 vCPUs (AMD EPYC).", "Our DFT code, r²SCAN single point, 2 runs (14 atoms): 14 s (32 k-points) and 26 s (108 k-points) on 4 vCPUs (AMD EPYC).", "Our DFT code, r²SCAN single point with band energies (14 atoms, 32 k-points, bands at 55 k-points): 16 s on 16 vCPUs (AMD EPYC).", "Our DFT code, r²SCAN single point with band energies (14 atoms, 32 k-points, bands at 15 k-points): 21 s on 4 vCPUs (AMD EPYC).", "Our DFT code, HSE06 single point with band energies (14 atoms, 18 k-points, bands at 2 k-points): 54 s on 16 vCPUs (AMD EPYC).", "Our DFT code, r²SCAN single point with band energies (14 atoms, 63 k-points, bands at 4 k-points): 15 s on 4 vCPUs (AMD EPYC).", "Our DFT code, r²SCAN DFPT Γ-point phonons, permittivity and Born charges with their ground state (14 atoms, 32 k-points, further k-points of its own for the field's response): 35 s on 16 vCPUs (AMD EPYC).", "pydefect, finite-size charge corrections, 11 runs: 2 s each on 4 vCPUs, summing to 22 s.", "Its runs, timed or not, include those on the perfect crystal, and the semilocal search for the defect's structures."]}}